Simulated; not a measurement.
{"formula": "Ca2Mg3Pt2", "space_group": "C2/m", "property": "orbital make-up of the electronic states", "method": {"name": "r²SCAN, with Löwdin's projections of the states", "program": "our DFT code", "known_error": "In our tests on 61 crystals, our DFT code and VASP agreed within 0.05 eV on a centre and 1 point on a share nine times in ten, but another choice of orbitals often changes a share by 10 to 60% of itself, and typically moves a centre by 0.1 eV, or by 0.3 for an early metal's d and 0.7 for a metal's p."}, "notes": ["Our DFT code projects the states on free atoms' orbitals, made orthogonal by Löwdin's method, and our own script averages over energy, so counts and shares are approximate.", "A shell's centre is the mean energy of the middle 80% of its filled states, over all its element's atoms, and its marks are the means around their 10% and 90% points. Its count includes its share of the bonds, so a formally empty shell has one too.", "Energies are from the Fermi level, and states are counted down to −12 eV. A shell may have gaps between its marks, so its centre is a mean and needn't be a level. Weight in a distant band can pull a mark far out, and the centre too.", "Densities of states are of both spins, and are converged to about 5%, except beside narrow peaks and in dips. Those at the Fermi level are averaged over about 0.1 eV, so beside a steep edge they take in its tail.", "The empty d shell of Ca is projected on for the shares, and not for the counts.", "The d shell of Ca is wide enough to take in part of the neighbours' states, so its weight at the Fermi level can be too high.", "These states are calculated without spin–orbit coupling, which would split Pt 5d."], "caution": "Some of these results are doubtful; see the notes after them.", "values": {"filled_shells": {"Pt 5d": {"electrons_per_atom": 9.5, "centre_eV": -3.16, "lower_mark_eV": -3.9, "upper_mark_eV": -2.4}}, "states_at_the_fermi_level_per_eV_per_atom": 0.47, "mean_states_per_eV_per_atom_in_ranges_from_the_fermi_level": {"−1.5 to 0 eV": 0.36, "−0.3 to 0 eV": 0.44, "0 to 0.3 eV": 0.46, "0 to 1.5 eV": 0.49}, "shares_at_the_fermi_level_percent": {"Ca 3d": 28, "Pt 5d": 9, "the rest": 64}, "states_at_the_fermi_level_per_eV_per_atom_of_its_element": {"Ca 3d": 0.45, "Pt 5d": 0.14}}, "structure": {"cell": {"a": 10.523, "b": 4.239, "c": 7.614, "beta": 113.48}, "sites": [["Ca", "4i", 0.3539, 0, 0.2059], ["Mg", "2a", 0, 0, 0], ["Mg", "4i", 0.141, 0, 0.4374], ["Pt", "4i", 0.3552, 0, 0.7904]], "relaxed_in": "r²SCAN", "starting_structure": "a calculated one from the Alexandria database"}, "ground_state": {"method": "r²SCAN", "program": "our DFT code", "energy_above_hull_meV_per_atom": 26, "magnetic_order": "none"}, "notes_on_the_results": {"notes": ["Within 1.5 eV of the Fermi level the density of states, per eV and atom and averaged over about 0.1 eV, is highest (0.74) at +1.45 eV. Within 1.5 eV of the Fermi level it is lowest (0.31) at −0.95 eV.", "The rest of the states lies in shells that aren't named, such as most elements' outer s, or in no orbital, as between the atoms. At the Fermi level it is so large that the named shells are a poor description. Most metals' empty p shells aren't projected on, so their neighbours' counts and shares take in part of that weight."]}, "run_times": {"this_property": ["Our DFT code, r²SCAN single point with density of states, 2 runs (7 atoms, 405 k-points, 2,890-point k-mesh for the density of states): 18 to 35 s each on 16 vCPUs (AMD EPYC).", "Of these, the runs added for the analysis of the shells (methods run: r²SCAN) used 4.8 vCPU-minutes.", "Of these, the runs added for the analysis of the Fermi level (methods run: r²SCAN) used 9.3 vCPU-minutes.", "A calculation may also rest on runs that weren't added for it."]}}